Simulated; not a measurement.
{"formula": "CaZnGe", "space_group": "P-6m2", "property": "plasma frequency and Fermi velocity", "method": {"name": "r²SCAN", "program": "The DFT code and BoltzTraP2 26.3.1", "known_error": "In our tests on 28 metals, its plasma frequencies missed the measured ones by 13% in the median and were mostly too high, most of all in the magnets Fe and FeSn, at 1.7 and 2.6 times the measured."}, "notes": ["BoltzTraP2 interpolated the bands from 576 irreducible k-points. The sums over the Fermi surface are at 300 K, without spin–orbit coupling. The plasma frequency is Drude's, unscreened. All electrons are taken to have one mean free path λ, which isn't calculated. Correlations that make electrons heavier are left out."], "caution": "The crystal's structure or ground state is in some doubt; see the notes after the results.", "values": {"plasma_frequency_eV": 2.18, "rms_fermi_velocity_1e5_m_per_s": 3.68, "resistivity_times_mean_free_path_1e-16_ohm_m2": 47.2, "lowest_plasma_frequency_eV": 1.29, "highest_plasma_frequency_eV": 2.51, "resistivity_times_mean_free_path_along_best_axis_1e-16_ohm_m2": 39.3, "resistivity_times_mean_free_path_along_worst_axis_1e-16_ohm_m2": 79.4}, "structure": {"cell": {"a": 4.229, "c": 12.68}, "sites": [["Ca", "1a", 0, 0, 0], ["Ca", "2g", 0, 0, 0.3347], ["Zn", "1d", "1/3", "2/3", 0.5], ["Zn", "2i", "2/3", "1/3", 0.1663], ["Ge", "1f", "2/3", "1/3", 0.5], ["Ge", "2h", "1/3", "2/3", 0.1718]], "relaxed_in": "r²SCAN", "starting_structure": "a calculated one from the Open Quantum Materials Database"}, "ground_state": {"method": "r²SCAN", "program": "dft", "energy_above_hull_meV_per_atom": 19, "magnetic_order": "none"}, "notes_on_the_results": {"notes": ["The plasma frequency is 2.51 eV in the ab plane and 1.29 along c, with a root mean square of 2.18. On their own k-mesh, these sums have 0.29 states per eV and atom at the Fermi level.", "The resistivity times λ is 39.3 × 10⁻¹⁶ Ω m² in the ab plane and 79.4 along c, with a harmonic mean of 47.2.", "The remaining notes are on the crystal's structure and ground state.", "The crystal lies 19 meV per atom above another structure of this formula, one from the Materials Project in space group P6_3/mmc."]}, "run_times": {"this_property": ["r²SCAN single point with band energies (9 atoms, 243 k-points, bands at 48 k-points): 16 s on 4 vCPUs (AMD EPYC).", "r²SCAN single point with band energies, 6 runs (9 atoms, 243 k-points): from 9 s (bands at 120 k-points) to 29 s (bands at 576 k-points) on 16 vCPUs (AMD EPYC), summing to 2.1 min.", "BoltzTraP2, band interpolation and Boltzmann transport, 4 runs (9 atoms, 7 bands): from 6 s (120 irreducible k-points) to 13 s (576 irreducible k-points) on 4 vCPUs (AMD EPYC), summing to 35 s.", "Together these used 37 vCPU-minutes."]}}